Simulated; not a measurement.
{"formula": "RbMgH3", "space_group": "P6_3/mmc", "property": "electric field gradients and quadrupole couplings", "method": {"name": "r²SCAN", "program": "dft", "known_error": "In our tests on 74 crystals, 83 quadrupole couplings of various elements lay typically 10% from the measured ones, and within 25% four times in five, though small ones can be far off."}, "notes": ["The gradients are for atoms at rest. Vzz is the tensor's principal value of largest size. A coupling is the size of eQVzz/h, for the isotope's tabulated quadrupole moment Q (Stone, IAEA, INDC(NDS)-0833, 2021). A site's number counts its element's sites in the structure's order.", "Our tests had no ²H.", "The remaining notes are on the crystal's structure and ground state.", "The gap in r²SCAN is typically 20 to 30% too narrow, by our tests."], "values": {"sites": {"Rb1": {"Vzz_1e21_V_per_m2": 0.69, "asymmetry": 0.0, "isotope": "87Rb", "quadrupole_coupling_size_MHz": 2.23, "highest_NQR_line_MHz": 1.11}, "Rb2": {"Vzz_1e21_V_per_m2": 0.4, "asymmetry": 0.0, "isotope": "87Rb", "quadrupole_coupling_size_MHz": 1.3, "highest_NQR_line_MHz": 0.648}, "Mg1": {"Vzz_1e21_V_per_m2": 0.16, "asymmetry": 0.0, "Vzz_axis": "along c", "isotope": "25Mg", "quadrupole_coupling_size_MHz": 0.769, "highest_NQR_line_MHz": 0.231}, "Mg2": {"Vzz_1e21_V_per_m2": -0.32, "asymmetry": 0.0, "Vzz_axis": "along c", "isotope": "25Mg", "quadrupole_coupling_size_MHz": 1.55, "highest_NQR_line_MHz": 0.465}, "H1": {"Vzz_1e21_V_per_m2": -0.25, "asymmetry": 0.13, "isotope": "2H", "quadrupole_coupling_size_MHz": 0.017, "highest_NQR_line_MHz": 0.014}, "H2": {"Vzz_1e21_V_per_m2": 0.49, "asymmetry": 0.03, "isotope": "2H", "quadrupole_coupling_size_MHz": 0.034, "highest_NQR_line_MHz": 0.026}}}, "structure": {"cell": {"a": 5.885, "c": 14.271}, "sites": [["Rb", "2b", 0, 0, 0.25], ["Rb", "4f", "1/3", "2/3", 0.0956], ["Mg", "2a", 0, 0, 0], ["Mg", "4f", "1/3", "2/3", 0.654], ["H", "6h", 0.5239, 0.0478, 0.25], ["H", "12k", 0.166, 0.332, 0.5798]], "relaxed_in": "r²SCAN", "starting_structure": "a calculated one from the Materials Project"}, "ground_state": {"method": "r²SCAN", "program": "dft", "energy_above_hull_meV_per_atom": 0, "magnetic_order": "none"}, "run_times": {"this_property": ["r²SCAN single point with electric field gradients (30 atoms, 147 k-points): 6 s on 16 vCPUs (AMD EPYC)."]}}